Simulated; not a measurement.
{"formula": "LaRhSbO6", "space_group": "P312", "property": "Bader charges", "method": {"name": "r²SCAN, with Bader's analysis of the density", "program": "our DFT code", "known_error": "In our tests on over 100 crystals, our DFT code's and VASP's mean charges of an element differed by 0.01 e in the median, and by about 0.3 e at most, in perchlorates, where our DFT code's match a calculation with all the electrons."}, "notes": ["Sites are numbered by element in the order of the structure's list, and are given only where an element's atoms differ by 0.05 e or more.", "A range is over the atoms of one site, which the magnetic order or its distortion makes unlike.", "A Bader charge is not an oxidation state: in a salt it's usually smaller, and in an alloy it also counts how the atoms share the space.", "Our own script averages the atoms' charges, and gives any maximum of the density on a bond between two like atoms of a non-metal or metalloid to those atoms.", "The values leave out spin–orbit coupling.", "The remaining notes are on the crystal's structure and ground state.", "The magnetic orders were compared without spin–orbit coupling, which is strong on Rh, and can change which is lowest.", "r²SCAN can choose the wrong magnetic order, or give one to a crystal that really has none."], "caution": "The crystal's structure or ground state is in some doubt; see the notes after the results.", "structure": {"cell": {"a": 5.247, "c": 5.215}, "sites": [["La", "1a", 0, 0, 0], ["Rh", "1d", "1/3", "2/3", 0.5], ["Sb", "1f", "2/3", "1/3", 0.5], ["O", "6l", -0.0002, 0.3676, 0.2896]], "relaxed_in": "r²SCAN", "starting_structure": "a calculated one, made by putting other elements into a structure from the Materials Project or the Crystallography Open Database and relaxing it with the learned potential PET-OMat"}, "values": {"mean_charges_e": {"La": 2.3, "Rh": 1.66, "Sb": 3.02, "O": -1.16}, "charges_of_unlike_sites_e": {"O": {"from": -1.19, "to": -1.12}}, "mean_basin_volumes_Å3": {"La": 19.4, "Rh": 11.0, "Sb": 9.1, "O": 14.1}}, "ground_state": {"method": "r²SCAN", "program": "our DFT code", "energy_above_hull_meV_per_atom": 41, "magnetic_order": "ferromagnetic", "kind_of_order_is_decided_in_this_method": false}, "notes_on_the_results": {"notes": ["The remaining notes are on the crystal's structure and ground state.", "The magnetic order is undecided, since the lowest states are too close to rank with confidence.", "A distortion to a lower symmetry strains the crystal by up to 1.2% and shifts atoms by up to 0.05 Å, which is averaged out in the structure that is given.", "Without a U, the gap in r²SCAN of a compound with moments on an open d shell can be several times too narrow."]}, "run_times": {"this_property": ["Our DFT code, r²SCAN single point with Bader charges (9 atoms, 300 k-points, spin-polarised): 32 s on 16 vCPUs (AMD EPYC)."]}}